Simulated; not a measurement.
{"formula": "BaB2O4", "space_group": "R3c", "property": "orbital make-up of the electronic states", "method": {"name": "r²SCAN, with Löwdin's projections of the states", "program": "our DFT code", "known_error": "In our tests on 61 crystals, our DFT code and VASP agreed within 0.05 eV on a centre and 1 point on a share nine times in ten, but another choice of orbitals often changes a share by 10 to 60% of itself, and typically moves a centre by 0.1 eV, or by 0.3 for an early metal's d and 0.7 for a metal's p."}, "notes": ["Our DFT code projects the states on free atoms' orbitals, made orthogonal by Löwdin's method, and our own script averages over energy, so counts and shares are approximate.", "A shell's centre is the mean energy of the middle 80% of its filled states, over all its element's atoms, and its marks are the means around their 10% and 90% points. Its count includes its share of the bonds, so a formally empty shell has one too.", "What a shell has below the lowest energy that is counted, as in the 2s bands of N, O and F, is left out, so its count can be short.", "Energies are from the valence-band top, and states are counted down to −12 eV, or −17 for Ba 5p. A shell may have gaps between its marks, so its centre is a mean and needn't be a level. Weight in a distant band can pull a mark far out, and the centre too.", "The shares of the highest filled and the lowest empty state are means over any states that are degenerate with them. Those within 0.3 eV can differ, since a flatter band nearby can outweigh that state.", "The empty d shell of Ba is projected on for the shares, and not for the counts.", "The d shell of Ba is wide enough to take in part of the neighbours' states, so its weight in the filled states can be too high.", "These states are calculated without spin–orbit coupling, which would split Ba 5p.", "The remaining notes are on the crystal's structure and ground state.", "A real form can lie above another if it is made at high pressure or temperature. DFT can also misrank two forms, as r²SCAN puts rutile above anatase, and hcp Co above bcc.", "The gap in r²SCAN is typically 20 to 30% too narrow, by our tests."], "caution": "Some of these results are doubtful; see the notes after them.", "values": {"filled_shells": {"Ba 5p": {"electrons_per_atom": 5.9, "centre_eV": -9.99, "lower_mark_eV": -10.2, "upper_mark_eV": -8.7}, "B 2p": {"electrons_per_atom": 1.1, "centre_eV": -4.73, "lower_mark_eV": -7.6, "upper_mark_eV": -1.7}, "O 2p": {"electrons_per_atom": 5.0, "centre_eV": -2.71, "lower_mark_eV": -7.2, "upper_mark_eV": -0.5}}, "shares_within_0.3_eV_of_the_valence_band_top_percent": {"O 2p": 93, "Ba 5d": 3, "the rest": 3}, "shares_within_0.3_eV_of_the_conduction_band_bottom_percent": {"Ba 5d": 3, "B 2p": 2, "O 2p": 2, "the rest": 93}, "shares_of_the_highest_filled_state_percent": {"O 2p": 94, "Ba 5d": 3, "the rest": 3}, "shares_of_the_lowest_empty_state_percent": {"B 2p": 2, "Ba 5d": 1, "O 2p": 1, "the rest": 97}}, "structure": {"cell": {"a": 12.57, "c": 12.701}, "sites": [["Ba", "18b", 0.0032, 0.3601, 0], ["B", "18b", 0.1232, 0.0221, 0.1382], ["B", "18b", 0.1296, 0.0426, 0.8761], ["O", "18b", 0.0218, 0.1186, 0.6357], ["O", "18b", 0.0413, 0.1241, 0.3782], ["O", "18b", 0.1417, 0.4288, 0.8116], ["O", "18b", 0.1696, 0.4177, 0.5374]], "relaxed_in": "r²SCAN", "starting_structure": "a measured one from the Crystallography Open Database"}, "ground_state": {"method": "r²SCAN", "program": "our DFT code", "energy_above_hull_meV_per_atom": 8, "magnetic_order": "none"}, "notes_on_the_results": {"notes": ["The highest energy at which Ba 5p holds most of the states is −9.75 eV, and the next band begins 1.85 eV above that.", "The rest of the states lies in shells that aren't named, such as most elements' outer s, or in no orbital, as between the atoms. At the conduction-band bottom it is so large that the named shells are a poor description. Most metals' empty p shells aren't projected on, so their neighbours' counts and shares take in part of that weight.", "The remaining notes are on the crystal's structure and ground state.", "The crystal lies 8 meV per atom above another structure of this formula, one from our own calculations in space group P2_1/c."]}, "run_times": {"this_property": ["Our DFT code, r²SCAN single point with density of states, 2 runs (42 atoms, 3×3×3 k-mesh, 7×7×7 k-mesh for the density of states): 87 to 90 s each on 16 vCPUs (AMD EPYC).", "Of these, the runs added for the analysis of the shells (methods run: r²SCAN) used 23 vCPU-minutes.", "Of these, the runs added for the analysis of the band edges (methods run: r²SCAN) used 24 vCPU-minutes.", "A calculation may also rest on runs that weren't added for it."]}}